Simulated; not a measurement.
{"formula": "Ba2Hg", "space_group": "I4/mmm", "property": "Bader charges", "method": {"name": "r²SCAN+rVV10, with Bader's analysis of the density", "program": "our DFT code", "known_error": "In our tests on over 100 crystals, our DFT code's and VASP's mean charges of an element differed by 0.01 e in the median, and by about 0.3 e at most, in perchlorates, where our DFT code's match a calculation with all the electrons."}, "notes": ["A Bader charge is not an oxidation state: in a salt it's usually smaller, and in an alloy it also counts how the atoms share the space.", "Our own script averages the atoms' charges, and gives any maximum of the density on a bond between two like atoms of a non-metal or metalloid to those atoms.", "Electrons between the atoms, as in an electride, count as an atom's unless the density has a maximum there.", "The values leave out spin–orbit coupling."], "values": {"mean_charges_e": {"Ba": 0.81, "Hg": -1.62}, "mean_basin_volumes_Å3": {"Ba": 41.5, "Hg": 49.7}}, "structure": {"cell": {"a": 4.181, "c": 15.185}, "sites": [["Ba", "4e", 0, 0, 0.3725], ["Hg", "2a", 0, 0, 0]], "relaxed_in": "r²SCAN+rVV10", "starting_structure": "a measured one from the Crystallography Open Database"}, "ground_state": {"method": "r²SCAN+rVV10", "program": "our DFT code", "energy_above_hull_meV_per_atom": 0, "magnetic_order": "none"}, "notes_on_the_results": {"notes": ["The remaining notes are on the crystal's structure and ground state.", "An estimate puts this formula's other structure higher. It rests on a stored DFT result in our DFT code's r²SCAN, shifted by a fit to the scale of our DFT code's r²SCAN+rVV10. Only the shift depends on a structure that a learned potential relaxed."]}, "run_times": {"this_property": ["Our DFT code, r²SCAN+rVV10 single point with Bader charges (3 atoms, 1,728 k-points): 15 s on 4 vCPUs (AMD EPYC)."]}}